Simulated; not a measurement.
{"formula": "V3AsN", "space_group": "Cmcm", "property": "magnetocrystalline anisotropy and orbital moments", "method": {"name": "r²SCAN with spin–orbit coupling, in the projected form, by second variation, summed by tetrahedra, without the spins' canting", "program": "dft", "known_error": "On 20 ferromagnetic metals in our tests, given their measured structures and orders, it had the measured easy direction for 16 and the anisotropy constant within a factor of two for 10, but another order can reverse its sign. r²SCAN has no unique form for spins that can tilt. On 60 random magnets with small cells, in the DFT code but with smearing, older PAW data and coarser k-meshes, the spin–orbit part in its multicollinear form, which we trust less, differed from the projected form's by a median of 21%, and had the other sign for 6."}, "notes": ["The anisotropy is for 0 K, and includes the dipolar energy. We haven't tested the orbital moments against measurements.", "The remaining notes are on the crystal's structure and ground state.", "r²SCAN can give a metal moments that are too large, or that the real one lacks, and can choose the wrong order."], "values": {"anisotropy_constant_MJ_per_m3": 0.021, "anisotropy_energy_meV_per_magnetic_atom": 0.004, "easy_axis": "a", "hard_axis": "b", "direction_is_clear_of_the_k_point_error": false, "orbital_moments_μB": {"spins along a": {"V2": -0.011}, "spins along c": {"V2": -0.013}}}, "structure": {"cell": {"a": 3.239, "b": 9.996, "c": 7.494}, "sites": [["V", "4c", 0, 0.0435, 0.25], ["V", "8f", 0, 0.3799, 0.0519], ["As", "4c", 0, 0.7412, 0.25], ["N", "4a", 0, 0, 0]], "relaxed_in": "r²SCAN", "starting_structure": "a calculated one from the Materials Project"}, "ground_state": {"method": "r²SCAN", "program": "dft", "energy_above_hull_meV_per_atom": 61, "magnetic_order": "antiferromagnetic"}, "notes_on_the_results": {"notes": ["In the calculated order, spins are opposed in all of the V2–V2 pairs at 2.52 Å and in all at 2.97 Å. An element's sites are numbered as they come in the structure. The real crystal's pattern can be another.", "Spin–orbit coupling is added to the collinear state by second variation. In r²SCAN the spin moments within atomic spheres are V2 ±0.95 μB.", "The easiest direction comes out as a. Spins along c cost 0.0040 meV per magnetic atom more, and along b, the hardest, 0.0056. The barrier between the first two is K = 0.021 MJ/m³, to within about 0.059 from the k-points and how they are summed. K is too near its error, so which direction is easier isn't settled.", "In meV per magnetic atom, the energy along c less that along a is made of −0.0039 from spin–orbit coupling in second variation with smearing, +0.0005 from removing the smearing and +0.0074 from the dipolar fields between the atoms (without a sample's shape). Half the change in each element's spin–orbit energy is V −0.0021, As −0.0019, N +0.0002. That splits what two elements cause together equally between them, and would add up to the first part if second order were exact.", "Orbital moments are means over a site's atoms, projected on orthogonalised (Löwdin) atomic orbitals, in second variation, and positive where parallel to the atom's spin.", "The dipolar part is summed over the spin density of the run without spin–orbit coupling. It leaves out each atom's field on itself, taking an atom to be all the points that lie nearest to it. With touching spheres as the atoms, it would be +0.0059 meV per magnetic atom, in place of +0.0074.", "In its projected form, r²SCAN sees the spin density only along the direction that is being tested, so a tilt of the spins away from that direction has no exchange field. Symmetry lets the spins cant when they lie along some of these directions. The projected form leaves out the energy of that canting, which can exceed the whole anisotropy, and reverse its sign.", "The finest k-mesh has 2,592 points. The directions' energies are summed on it by tetrahedra, which have no smearing but converge more slowly with the k-mesh. The density, the spin and orbital moments and the elements' shares have a Gaussian smearing of 0.1 eV. The PAW data and the cutoff, of 561 eV, are the defaults of the DFT code."]}, "run_times": {"this_property": ["r²SCAN single point (10 atoms, 324 k-points, spin-polarised): 44 s on 4 vCPUs (Intel Xeon).", "NumPy and SciPy, dipolar sum over the spin density: 9 s on 4 vCPUs (Intel Xeon).", "r²SCAN single point with force-theorem magnetic anisotropy, continued from the converged state (10 atoms, 324 k-points, 2,592-point k-mesh for the non-self-consistent bands, spin-polarised): 7.2 min on 4 vCPUs (Intel Xeon).", "Together these used 32 vCPU-minutes."]}}